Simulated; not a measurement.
{"formula": "Ca3Co2Ge4", "space_group": "C2/m", "property": "electric field gradients and quadrupole couplings", "method": {"name": "r²SCAN", "program": "dft", "known_error": "In our tests on 74 crystals, none a known magnet or with a U, 83 quadrupole couplings lay typically 10% from the measured ones, but small ones can be far off, and in four salts with nearly degenerate d orbitals Fe's Mössbauer splittings were mostly 1.6 to 3 times too large."}, "notes": ["The gradients are for atoms at rest. Vzz is the tensor's principal value of largest size. A coupling is the size of eQVzz/h, for the isotope's tabulated quadrupole moment Q (Stone, IAEA, INDC(NDS)-0833, 2021). A site's number counts its element's sites in the structure's order.", "The gradients are those of the magnetic state, whose order, uneven filling of the orbitals or slight distortion can give a site a gradient or an asymmetry that the structure's symmetry forbids. Where it makes a site's atoms differ, the largest is given. An NQR line leaves out the hyperfine field of that order, which would split it.", "The remaining notes are on the crystal's structure and ground state.", "r²SCAN puts the magnetic metals Cr, Fe and Co too low in energy beside many of their compounds, so one that has been made can seem unstable, most of all where that element is among its competing phases.", "A non-collinear magnetic order, of which none was calculated, may be lower.", "r²SCAN can give a metal moments that are too large, or that the real one lacks, and can choose the wrong order."], "caution": "Some of these results are doubtful; see the notes after them.", "structure": {"cell": {"a": 10.945, "b": 4.179, "c": 8.083, "beta": 106.33}, "sites": [["Ca", "2a", 0, 0, 0], ["Ca", "4i", 0.3866, 0, 0.3093], ["Co", "4i", 0.3076, 0, 0.6377], ["Ge", "4i", 0.1134, 0, 0.4059], ["Ge", "4i", 0.2811, 0, 0.9175]], "relaxed_in": "r²SCAN", "starting_structure": "a calculated one from the Alexandria database"}, "values": {"sites": {"Ca1": {"Vzz_1e21_V_per_m2": 0.53, "asymmetry": 0.4, "isotope": "43Ca", "quadrupole_coupling_size_MHz": 0.523, "highest_NQR_line_MHz": 0.11}, "Ca2": {"Vzz_1e21_V_per_m2": -0.63, "asymmetry": 0.84, "isotope": "43Ca", "quadrupole_coupling_size_MHz": 0.622, "highest_NQR_line_MHz": 0.123}, "Co": {"Vzz_1e21_V_per_m2": 4.07, "asymmetry": 0.81, "Vzz_axis": "towards a neighbouring Ge", "isotope": "59Co", "quadrupole_coupling_size_MHz": 41.3, "highest_NQR_line_MHz": 8.24}, "Ge1": {"Vzz_1e21_V_per_m2": -11.6, "asymmetry": 0.9, "isotope": "73Ge", "quadrupole_coupling_size_MHz": 54.9, "highest_NQR_line_MHz": 8.52}, "Ge2": {"Vzz_1e21_V_per_m2": -12.0, "asymmetry": 0.55, "isotope": "73Ge", "quadrupole_coupling_size_MHz": 56.7, "highest_NQR_line_MHz": 9.21}}}, "ground_state": {"method": "r²SCAN", "program": "dft", "energy_above_hull_meV_per_atom": 61, "magnetic_order": "antiferromagnetic"}, "notes_on_the_results": {"notes": ["By Löwdin's projections, Co's d orbitals hold 7.89 electrons, and dxy + dx²−y² − (dxz + dyz)/2 − dz² is +0.10, with z along the axis of Vzz. These counts move charge from anions to cations, so they compare only between sites with like neighbours, and to about 0.03 electron. A positive imbalance makes Vzz more positive, but uneven p orbitals, which aren't counted, often outweigh it.", "At Ca1, Ca2, Ge1 and Ge2, a coarser mesh of k-points may change the gradient by up to a quarter, or by 0.04 × 10²¹ V/m² where it is small.", "Where the asymmetry is near 1, Vzz's sign and axis say little.", "The remaining notes are on the crystal's structure and ground state.", "In its magnetic order, a distortion strains the crystal by up to 0.2% and shifts atoms by up to 0.02 Å, which is averaged out in the structure that is given."]}, "run_times": {"this_property": ["r²SCAN single point with electric field gradients, 2 runs (18 atoms, spin-polarised): 73 s (270 k-points) and 3.8 min (594 k-points) on 16 vCPUs (AMD EPYC).", "r²SCAN single point (18 atoms, 270 k-points, spin-polarised): 95 s on 16 vCPUs (AMD EPYC).", "Together these used 1.8 vCPU-hours."]}}